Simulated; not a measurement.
{"formula": "RbAuI3", "space_group": "C2/m", "property": "Seebeck coefficient against doping and temperature", "of": {"carriers": "electrons"}, "method": {"name": "Boltzmann equation at a constant relaxation time, on HSE06's bands with spin–orbit coupling, as our own script fitted them to its levels and r²SCAN's", "program": "The DFT code and BoltzTraP2 26.3.1", "known_error": "In our tests on 16 doped crystals with gaps under 1 eV in r²SCAN, it missed 66 measured coefficients by 20 μV/K in the median, and nine in ten by under 70."}, "notes": ["BoltzTraP2 interpolated the bands from 559 k-points that symmetry leaves distinct, and misses further points near the edges by about 2 meV.", "Each mass is that of one parabolic band with as many electrons and the same conductivity or Seebeck coefficient. Those are of the electrons alone, and count the undoped crystal's own among them.", "While one sign of carrier conducts, the coefficient depends on how the relaxation time changes with energy, and not on its length. The second set of values has scattering in proportion to the density of states, which in doped crystals missed measurements by more, nearly always falling short, and sometimes had the wrong sign.", "The highest power factor is sought among the dopings of 10¹⁷ to 10²¹ per cm³ that give the coefficient the carriers' own sign, and leave the Fermi level within 0.5 eV of the gap.", "Doping only moves the Fermi level in the static crystal's bands, which is crude at 10²¹ per cm³. Phonon drag and polarons are left out, and whether the crystal can be so doped or so heated isn't calculated."], "caution": "Some of these results are doubtful; see the notes after them.", "values": {"net_doping_per_cm3": [1e+18, 1e+19, 1e+20, 1e+21], "seebeck_coefficient_microvolt_per_K": {"300 K": [-469, -271, -83, -21], "600 K": [-528, -331, -138, -38], "900 K": [-350, -366, -179, -51]}, "seebeck_coefficient_with_scattering_by_density_of_states_microvolt_per_K": {"300 K": [-456, -259, -72, 21], "600 K": [-511, -314, -116, 29], "900 K": [-432, -341, -145, 22]}, "seebeck_coefficient_by_axis_microvolt_per_K": {"best conducting": {"300 K": [-467, -268, -81, -17], "600 K": [-525, -328, -134, -31], "900 K": [-413, -363, -172, -42]}, "second": {"300 K": [-473, -275, -88, -27], "600 K": [-534, -339, -146, -47], "900 K": [-263, -373, -190, -62]}, "third": {"300 K": [-480, -290, -132, -48], "600 K": [-551, -415, -233, -83], "900 K": [534, -332, -303, -101]}}, "conductivity_over_relaxation_time_1e18_per_ohm_m_s": {"300 K": [0.11, 1.1, 9.9, 49], "600 K": [0.099, 0.98, 9.0, 47], "900 K": [0.16, 0.88, 8.0, 44]}, "conductivity_over_relaxation_time_by_axis_1e18_per_ohm_m_s": {"best conducting": {"300 K": [0.23, 2.3, 20, 83], "600 K": [0.2, 2.0, 18, 80], "900 K": [0.3, 1.7, 16, 76]}, "second": {"300 K": [0.1, 1.0, 9.6, 63], "600 K": [0.095, 0.95, 9.0, 60], "900 K": [0.18, 0.89, 8.3, 56]}, "third": {"300 K": [0.00019, 0.0018, 0.021, 1.1], "600 K": [0.00025, 0.0024, 0.029, 1.0], "900 K": [0.0036, 0.004, 0.041, 0.89]}}, "undoped_seebeck_coefficient_microvolt_per_K": {"600 K": -229, "900 K": -188}, "undoped_seebeck_coefficient_with_scattering_by_density_of_states_microvolt_per_K": {"600 K": -468, "900 K": -376}, "undoped_seebeck_coefficient_by_axis_microvolt_per_K": {"best conducting": {"600 K": -445, "900 K": -309}, "second": {"600 K": 28, "900 K": -46}, "third": {"600 K": 850, "900 K": 616}}, "undoped_conductivity_over_relaxation_time_1e18_per_ohm_m_s": {"600 K": 0.0061, "900 K": 0.12}, "undoped_conductivity_over_relaxation_time_by_axis_1e18_per_ohm_m_s": {"best conducting": {"600 K": 0.01, "900 K": 0.22}, "second": {"600 K": 0.0077, "900 K": 0.15}, "third": {"600 K": 0.00021, "900 K": 0.0053}}, "undoped_carriers_of_each_sign_per_cm3": {"600 K": 4.1e+16, "900 K": 9.9e+17}, "fermi_level_above_the_conduction_band_bottom_eV": {"300 K": [-0.09, -0.02, 0.08, 0.43], "600 K": [-0.22, -0.09, 0.06, 0.41], "900 K": [-0.33, -0.18, 0.02, 0.39]}, "conductivity_mass_in_electron_masses": {"300 K": [0.26, 0.26, 0.28, 0.58], "600 K": [0.29, 0.29, 0.31, 0.6], "900 K": [0.32, 0.33, 0.35, 0.64]}, "seebeck_mass_in_electron_masses": {"300 K": [0.83, 0.8, 0.62, 0.71], "600 K": [0.66, 0.65, 0.58, 0.64], "900 K": [0.6, 0.6, 0.57, 0.58]}, "highest_power_factor_over_relaxation_time_1e10_W_per_m_K2_s": {"300 K": 10, "600 K": 18, "900 K": 26}, "doping_at_that_power_factor_per_cm3": {"300 K": 3e+19, "600 K": 6e+19, "900 K": 1e+20}, "seebeck_coefficient_at_that_power_factor_microvolt_per_K": {"300 K": -173, "600 K": -175, "900 K": -173}, "gap_of_these_bands_eV": 0.79}, "structure": {"cell": {"a": 13.411, "b": 7.923, "c": 8.559, "beta": 119.11}, "sites": [["Rb", "4i", 0.2265, 0, 0.7223], ["Au", "2a", 0, 0, 0], ["Au", "2d", 0, 0.5, 0.5], ["I", "4i", 0.2221, 0, 0.1485], ["I", "8j", 0.0355, 0.2625, 0.3094]], "relaxed_in": "r²SCAN+rVV10", "starting_structure": "a measured one from the Crystallography Open Database"}, "ground_state": {"method": "r²SCAN+rVV10", "program": "dft", "energy_above_hull_meV_per_atom": 0, "magnetic_order": "none"}, "notes_on_the_results": {"notes": ["The bands are r²SCAN's, corrected by a fit to HSE06's own levels at 49 k-points. Near the edges the fit misses a point that is left out of it by about 6 meV, on average.", "The bands have a gap of 0.79 eV, against a gap of 0.51 eV in r²SCAN with spin–orbit coupling.", "Within 0.3 eV of their bottom, the conduction bands have minima at the zone-boundary point k = (0.5, 0.5, 0) (one valley). Here k is in the reciprocal axes of the conventional cell. Valleys with a barrier of under 15 meV between them count as one.", "The undoped crystal's own electrons and holes change the coefficient by 10 μV/K or more up to 10¹⁸ per cm³ at 900 K, and the second set's often at heavier doping and lower temperature too. Those values hang on the gap, and on giving electrons and holes the same relaxation time.", "The undoped values hang on the gap, and the coefficient above all on the assumption that electrons and holes have the same relaxation time. At 600 K they hold only for a perfect crystal, since a real one's defects can outnumber so few carriers. At 300 K the gap is too wide for the sums to give them.", "The values without an axis are for grains of all orientations side by side. In so low a symmetry the axes are the conductivity's principal ones, which are found anew at each doping and temperature. It can conduct under 5% as well along the third as it does at best, so the coefficient there is of little use, and a few carriers of the other sign can set it.", "The remaining notes are on the crystal's structure and ground state.", "In our tests on compounds of Rh, Ir, Pd, Pt or Au with oxygen or a halogen, so narrow a gap in r²SCAN+rVV10 was typically 45 to 65% narrower than HSE06's, which may itself be too wide."]}, "run_times": {"this_property": ["r²SCAN single point, 2 runs (10 atoms): 11 s (24 k-points) and 30 s (100 k-points) on 4 vCPUs (AMD EPYC).", "r²SCAN single point with band energies, 2 runs (10 atoms, 60 k-points): 12 s (bands at 59 k-points) and 18 s (bands at 118 k-points) on 16 vCPUs (AMD EPYC).", "r²SCAN single point with band energies, 3 runs (10 atoms, 60 k-points): from 23 s (bands at 15 k-points) to 30 s (bands at 30 k-points) on 4 vCPUs (AMD EPYC), summing to 77 s.", "r²SCAN+SOC single point with band energies, 11 runs (10 atoms, 48 k-points): from 14 s (bands at 7 k-points) to 68 s (bands at 99 k-points) on 16 vCPUs, summing to 7.1 min.", "Gaussian-process model of a hybrid's correction to the bands, 4 runs: 2 to 3 s each on 4 vCPUs (AMD EPYC), summing to 11 s.", "HSE06+SOC single point with band energies, 6 runs (10 atoms, 16 k-points, light settings): from 61 s to 88 s (both of those: bands at 9 k-points) on 32 vCPUs (AMD EPYC), summing to 7.6 min.", "BoltzTraP2, band interpolation and Boltzmann transport (10 atoms, 7 bands, 559 irreducible k-points): 22 s on 4 vCPUs (AMD EPYC).", "BoltzTraP2, band interpolation and search for valleys (10 atoms, 7 bands, 559 irreducible k-points): 15 s on 4 vCPUs (AMD EPYC).", "Together these used 6.3 vCPU-hours."]}}